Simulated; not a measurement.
{"formula": "RbTlNiCl6", "space_group": "P312", "property": "relaxed structure and formation energy", "method": {"name": "r²SCAN+U+rVV10 (U = 2.4 eV on Ni)", "program": "our DFT code", "known_error": "On oxides and halides with a U in our tests, it missed measured formation enthalpies by 0.03 eV per atom and volumes by 2% on average. Its competing phases and elements may have used any of our builds. Put on one zero, their energies agreed within 0.13 meV per atom in nine of ten, but about one magnetic run in fifty ended in another state."}, "notes": ["A learned potential took the relaxation's first steps, and DFT finished it. No distortion of lower symmetry was looked for, except any that an order of spins or orbitals brings, so the crystal may be unstable against one.", "The values with spin–orbit coupling rest on a further run, with no atom moved and the spins started along c. All the others leave it out. In our tests on six compounds, our DFT code and VASP differed by 0.01 eV per atom on average in the coupling's effect on the formation energy.", "The hull is built from a list of measured and predicted phases of these elements, in the same method. Most of those were relaxed by a learned potential and then loosely by DFT, which in a few left the potential's cell as it was.", "The energies of the metals with a U, and of O₂, F₂ and Cl₂, each have a shift that is fitted to measured formation enthalpies.", "The formation energy is relative to bcc Rb, hcp Tl, Ni's fitted energy and Cl₂'s fitted energy.", "Our list of phases has no other structure of this formula, so none was compared.", "In our tests on five chlorides and bromides, the gap in r²SCAN with a U was up to 1.5 eV too narrow.", "r²SCAN+U+rVV10 can choose the wrong magnetic order, or give one to a crystal that really has none."], "caution": "Some of these results are doubtful; see the notes after them.", "values": {"formation_energy_eV_per_atom": -1.232, "energy_above_hull_meV_per_atom": 27, "band_gap_eV": 2.68, "gap_is_direct": false, "least_direct_gap_eV": 2.7, "density_g_per_cm3": 3.54, "volume_Å3_per_atom": 29.23, "magnetic_order": "ferromagnetic", "kind_of_order_is_decided_in_this_method": false, "net_moment_μB_per_formula_unit": 2.0, "formation_energy_with_spin_orbit_eV_per_atom": -1.222, "band_gap_with_spin_orbit_eV": 2.68, "dimensions_of_bonding": 3, "is_polar": false, "nearest_neighbours_Å": {"Ni–Cl": 2.42, "Tl–Cl": 2.6, "Rb–Cl": 3.23}, "neighbours": {"Rb": "6 Cl at 3.23 Å [RbCl₆ octahedron, angles 79 to 104°]", "Tl": "6 Cl at 2.60 Å [TlCl₆ octahedron, angles 80 to 95°]", "Ni": "6 Cl at 2.42 Å [NiCl₆ octahedron, angles 87 to 95°]", "Cl": "1 Ni at 2.42 Å, 1 Tl at 2.60 Å (Ni–Cl–Tl 96°) and 1 Rb at 3.23 Å"}, "shortest_distances_of_other_pairs_Å": {"Tl–Ni": 3.74}, "lowest_mixture_of_other_formulas": [{"formula": "Rb3Tl2Cl9", "space_group": "R-3c", "share_of_atoms": 0.518, "formation_energy_eV_per_atom": -1.518, "structure_is_by_analogy": true}, {"formula": "NiCl2", "space_group": "R-3m", "share_of_atoms": 0.333, "formation_energy_eV_per_atom": -1.039, "structure_is_from": "the Materials Project"}, {"formula": "TlCl3", "space_group": "C2/m", "share_of_atoms": 0.148, "formation_energy_eV_per_atom": -0.855, "structure_is_from": "the Materials Project"}], "energy_above_that_mixture_meV_per_atom": 27}, "structure": {"cell": {"a": 6.475, "c": 7.246}, "sites": [["Rb", "1a", 0, 0, 0], ["Tl", "1d", "1/3", "2/3", 0.5], ["Ni", "1f", "2/3", "1/3", 0.5], ["Cl", "6l", 0.3767, 0.0218, 0.3031]], "relaxed_in": "r²SCAN+U+rVV10 (U = 2.4 eV on Ni)", "before_relaxation": {"source": "a calculated one from the Alexandria database", "space_group": "P312", "cell": {"a": 6.606, "c": 7.373}, "sites": [["Rb", "1a", 0, 0, 0], ["Tl", "1d", "1/3", "2/3", 0.5], ["Ni", "1f", "2/3", "1/3", 0.5], ["Cl", "6l", 0.3842, 0.0265, 0.3067]]}}, "notes_on_the_results": {"notes": ["Another state ties with parallel spins, which are shown by convention.", "The lowest orders that were compared lie within 1 meV per magnetic atom of each other, so in this method the crystal would order only below about 10 K, if at all, unless other pairs of spins couple more strongly.", "Through its 6 Cl, Tl shares edges with 3 Ni. Through its 6 Cl, Ni shares edges with 3 Tl. That count leaves out Rb.", "The magnetic order is undecided, since the lowest states are too close to rank with confidence.", "The gap depends on the order: in r²SCAN+U+rVV10 and on the same k-points, another state, with opposed spins and no net moment, has a gap that is 0.06 eV wider.", "Occupations of the d shells' natural orbitals, out of 1 for each spin, with U = 2.4 eV on Ni: Ni, majority 1.00 × 5 and minority 1.00 × 2, 0.99, 0.17 × 2.", "The band gap is indirect, from a point near k = (0, 0, 0.28) to Γ. At their nearest, the two edges' k-points lie 0.24 Å⁻¹ apart. Both edges of the gap belong to the majority spin. The least direct gap within one spin lies at Γ. Here k is in the reciprocal axes of the conventional cell."]}, "run_times": {"relaxation_and_ground_state": ["The learned potential PET-OMat, first guess at the structure, which DFT may not use (9 atoms): 10 s on 4 vCPUs (Intel Xeon).", "Our DFT code, r²SCAN+U+rVV10 single point, 8 runs: from 10 s (9 atoms, 3×3×3 k-mesh, light settings) to 43 s (9 atoms, 180 k-points, spin-polarised) on 4 vCPUs (Intel Xeon), summing to 3.1 min.", "Our DFT code, r²SCAN+U+rVV10 single point (18 atoms, 90 k-points, spin-polarised): 45 s on 16 vCPUs (Intel Xeon).", "Our DFT code, r²SCAN+U+rVV10 relaxation (9 atoms, 4×4×4 k-mesh, spin-polarised, 6 steps): 15 s on 16 vCPUs (Intel Xeon).", "Our DFT code, r²SCAN+U+rVV10 single point with band energies, 2 runs (9 atoms, 180 k-points, spin-polarised): 22 s (bands at 21 k-points) and 23 s (bands at 55 k-points) on 16 vCPUs (Intel Xeon).", "Our DFT code, r²SCAN+U+rVV10 single point with band energies (9 atoms, 3×3×3 k-mesh, bands at 12 k-points, spin-polarised): 25 s on 4 vCPUs (Intel Xeon).", "Our DFT code, r²SCAN+U+rVV10+SOC single point with band energies (9 atoms, 3×3×3 k-mesh, bands at 12 k-points): 17 s on 16 vCPUs (Intel Xeon).", "Together these used 47 vCPU-minutes."]}}